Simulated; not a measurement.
{"formula": "RbNa2BO3", "space_group": "Pmmn", "property": "point defect", "of": {"defect": "Rb vacancy"}, "method": {"name": "DD-RSH-CAM supercell at one k-point, with the atoms held where r²SCAN left them after a search in PBEsol, and corrected for its size", "program": "VASP 6.6.1, with our DFT code for the band gap and the permittivities, and pydefect 0.10.1 for the correction"}, "notes": ["Charges from +1 to −1 were calculated, in a supercell of 56 atoms whose images lie 10.0 Å apart. There, at one mean-value k-point, away from Γ, VASP relaxed five defect structures with PBEsol, and then, with r²SCAN, the best at each charge that the defect held. A relaxation stops, often at its first step in the second functional, once it is predicted to gain under 4 meV more in the first or 8 meV in the second, and that gain is counted. One that runs out of steps may have up to 50 meV left. The size correction (after Kumagai and Oba) uses a static permittivity of 6.0 to 7.1 by axis.", "In our tests on nine oxides of Zn, Cd or main-group metals, DD-RSH-CAM's gap was always wider than the measured one, by 0.7 eV on average. So this gap may be too wide, and levels may lie nearer one edge or both than is given.", "The remaining notes are on the crystal's structure and ground state.", "The gap in r²SCAN is typically 20 to 30% too narrow, by our tests."], "caution": "Some of these results are doubtful; see the notes after them.", "structure": {"origin_choice": 2, "cell": {"a": 5.668, "b": 6.084, "c": 5.526}, "sites": [["Rb", "2a", 0.25, 0.25, 0.1104], ["Na", "4e", 0.25, 0.5187, 0.6343], ["B", "2b", 0.25, 0.75, 0.2133], ["O", "2b", 0.25, 0.75, 0.9639], ["O", "4f", 0.5398, 0.25, 0.655]], "relaxed_in": "r²SCAN", "starting_structure": "a measured one from the Crystallography Open Database"}, "values": {"host_band_gap_eV": 7.61, "stable_charges": [0, -1], "further_charges_may_be_stable": true, "transition_levels": [{"charges": "0/-1", "above_valence_band_eV": 2.26, "below_conduction_band_eV": 5.35}]}, "ground_state": {"method": "r²SCAN", "program": "our DFT code", "energy_above_hull_meV_per_atom": 0, "magnetic_order": "none"}, "notes_on_the_results": {"notes": ["VASP then ran DD-RSH-CAM on two of the defect's structures and on the perfect cell, with the atoms held. Those are the states that were stable in r²SCAN or might become so, and the hybrid hasn't tested any other charge. The valence-band top is the perfect cell's highest level, moved by r²SCAN's step from its k-point to the true top, and the gap of 7.6 eV is DD-RSH-CAM's by our DFT code. DD-RSH-CAM's share of exact exchange falls from 100% at short range to 40% at long range, which is the inverse of the crystal's electronic permittivity, and is half way between at 0.4 Å.", "As the Fermi level rises through the gap, the defect's charge goes from 0 to −1. (0/−1) lies 2.26 eV above the valence-band top and 5.35 eV below the conduction-band bottom. No positive state was found to be stable in the gap (but no starting structure put a second hole into the first one's distortion).", "Counting from the valence-band top, the study from r²SCAN's energies, in HSE06's gap of 4.9 eV, has (0/−1) at 1.42 eV. That puts (0/−1) 3.43 eV below HSE06's conduction-band bottom. That study's energy at a charge of 0 isn't plain r²SCAN's, whose self-interaction tends to spread a carrier. The trapped hole's energy is taken from its orbital, as calculated in the same structure without that carrier.", "At a charge of −1, its 8 nearest O (at first 2.86 to 3.43 Å away) move about 0.05 Å outwards, its 4 nearest B (at first 3.09 to 3.35 Å away) move about 0.05 Å outwards, and its 8 nearest Na (at first 3.10 to 3.46 Å away) move about 0.15 Å inwards. At a charge of 0, with one unpaired electron and 73% of the atoms' spin on one O, its 8 nearest O (at first 2.86 to 3.43 Å away) move about 0.05 Å outwards, its 4 nearest B (at first 3.09 to 3.35 Å away) move about 0.05 Å outwards, and its 8 nearest Na (at first 3.10 to 3.46 Å away) move about 0.1 Å inwards.", "At a charge of 0, DD-RSH-CAM leaves a force of 3.4 eV/Å, net of any in the perfect cell, on an atom, so that state might gain up to some tenths of an eV by relaxing. With self-interaction taken out, the study in r²SCAN traps a hole 1.42 eV from the valence-band top, at a charge of 0. Methods can differ by half an eV or more on such a carrier, even on one structure."], "on_the_method": {"known_error": "This sort of defect wasn't checked systematically, but donors' levels deeper than 0.1 eV were 0.4 eV from measured ones on average, and anion vacancies' 0.2 eV."}}, "run_times": {"this_property": ["Our DFT code, r²SCAN DFPT permittivity and Born charges with their ground state (14 atoms, 54 k-points, further k-points of its own for the field's response): 11 s on 16 vCPUs (AMD EPYC).", "Our DFT code, RPA@r²SCAN dielectric matrix at one q-point with its ground state (14 atoms, 2 k-points, 795 empty bands, 150 eV screening cutoff): 14 s on 16 vCPUs (Intel Xeon).", "Our DFT code, DD-RSH-CAM single point (14 atoms, 36 k-points): 18 s on 16 vCPUs (AMD EPYC).", "Our DFT code, r²SCAN single point (14 atoms, 54 k-points): 8 s on 4 vCPUs (AMD EPYC).", "Our DFT code, HSE06 single point (14 atoms, 36 k-points): 22 s on 16 vCPUs (AMD EPYC).", "Our DFT code, r²SCAN single point with band energies (14 atoms, 108 k-points, bands at 4 k-points): 9 s on 4 vCPUs (AMD EPYC).", "Our DFT code, r²SCAN DFPT Γ-point phonons, permittivity and Born charges with their ground state (14 atoms, 54 k-points, further k-points of its own for the field's response): 25 s on 16 vCPUs (AMD EPYC).", "pydefect, finite-size charge corrections, 15 runs: 1 to 4 s each on 4 vCPUs (AMD EPYC), summing to 40 s.", "Its runs, timed or not, include those on the perfect crystal, and the semilocal search for the defect's structures."]}}